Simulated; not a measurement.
{"formula": "Cu3Ag", "space_group": "C2/m", "property": "electric field gradients and quadrupole couplings", "method": {"name": "r²SCAN", "program": "dft", "known_error": "In our tests on 74 crystals, 83 quadrupole couplings of various elements lay typically 10% from the measured ones, and within 25% four times in five, though small ones can be far off."}, "caution": "Some of these results are doubtful; see the notes after them.", "values": {"sites": null}, "structure": {"cell": {"a": 10.943, "b": 2.701, "c": 8.903, "beta": 128.02}, "sites": [["Cu", "4i", 0.0657, 0, 0.1763], ["Cu", "4i", 0.2057, 0, 0.5751], ["Cu", "4i", 0.3193, 0, 0.945], ["Ag", "4i", 0.4412, 0, 0.3108]], "relaxed_in": "r²SCAN", "starting_structure": "a calculated one from the Open Quantum Materials Database"}, "ground_state": {"method": "r²SCAN", "program": "dft", "energy_above_hull_meV_per_atom": 88, "magnetic_order": "none"}, "notes_on_the_results": {"notes": ["The gradients are for atoms at rest. Vzz is the tensor's principal value of largest size, in 10²¹ V/m², and η its asymmetry. C_Q is the size of eQVzz/h, for ⁶³Cu, which has spin 3/2 and Q = −220 mb (Stone, IAEA, INDC(NDS)-0833, 2021). A site's number counts its element's sites in the structure's order. None is given as a value, since a gradient at Cu didn't settle.", "The gradient at Cu1 didn't settle, since its Vzz of about −0.18 changes by 0.06 on a coarser mesh of k-points.", "The gradient at Cu2 didn't settle, since its Vzz of about −0.18 changes by 0.05 on a coarser mesh of k-points.", "The gradient at Cu3 didn't settle, since its Vzz of about −0.17 changes by 0.07 on a coarser mesh of k-points.", "Vzz at other sites: Ag +0.68.", "At another element's site that isn't called unsure, a coarser mesh of k-points may change the gradient by up to a quarter, or by 0.04 × 10²¹ V/m² where it is small.", "The remaining notes are on the crystal's structure and ground state.", "Another structure of this formula, one from OQMD in space group P4/nmm, lies 31 meV per atom below the crystal."]}, "run_times": {"this_property": ["r²SCAN single point with electric field gradients, 2 runs (8 atoms): 25 s (1,920 k-points) and 41 s (3,888 k-points) on 16 vCPUs (AMD EPYC)."]}}